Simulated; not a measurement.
{"formula": "Ti4VB6", "space_group": "Cmmm", "property": "orbital make-up of the electronic states", "method": {"name": "r²SCAN, with Löwdin's projections of the states", "program": "our DFT code", "known_error": "In our tests on 61 crystals, our DFT code and VASP agreed within 0.05 eV on a centre and 1 point on a share nine times in ten, but another choice of orbitals often changes a share by 10 to 60% of itself, and typically moves a centre by 0.1 eV, or by 0.3 for an early metal's d and 0.7 for a metal's p."}, "notes": ["Our DFT code projects the states on free atoms' orbitals, made orthogonal by Löwdin's method, and our own script averages over energy, so counts and shares are approximate.", "A shell's centre is the mean energy of the middle 80% of its filled states, over all its element's atoms, and its marks are the means around their 10% and 90% points. Its count includes its share of the bonds, so a formally empty shell has one too.", "Energies are from the Fermi level, and states are counted down to −17 eV. A shell may have gaps between its marks, so its centre is a mean and needn't be a level. Weight in a distant band can pull a mark far out, and the centre too.", "Densities of states are of both spins, and are converged to about 5%, except beside narrow peaks and in dips. Those at the Fermi level are averaged over about 0.1 eV, so beside a steep edge they take in its tail.", "The rest of the states lies in shells that aren't named, such as most elements' outer s, or in no orbital, as between the atoms. Most metals' empty p shells aren't projected on, so their neighbours' counts and shares take in part of that weight."], "structure": {"cell": {"a": 3.019, "b": 22.106, "c": 3.218}, "sites": [["Ti", "4i", 0, 0.3869, 0], ["Ti", "4j", 0, 0.1939, 0.5], ["V", "2a", 0, 0, 0], ["B", "4i", 0, 0.2719, 0], ["B", "4j", 0, 0.0802, 0.5], ["B", "4j", 0, 0.4611, 0.5]], "relaxed_in": "r²SCAN", "starting_structure": "a calculated one from the Open Quantum Materials Database"}, "values": {"filled_shells": {"Ti 3d": {"electrons_per_atom": 2.9, "centre_eV": -1.81, "lower_mark_eV": -5.5, "upper_mark_eV": -0.3}, "V 3d": {"electrons_per_atom": 3.8, "centre_eV": -2.66, "lower_mark_eV": -6.9, "upper_mark_eV": -0.5}, "B 2p": {"electrons_per_atom": 2.6, "centre_eV": -4.12, "lower_mark_eV": -8.8, "upper_mark_eV": -1.6}}, "states_at_the_fermi_level_per_eV_per_atom": 0.49, "mean_states_per_eV_per_atom_in_ranges_from_the_fermi_level": {"−1.5 to 0 eV": 0.49, "−0.3 to 0 eV": 0.53, "0 to 0.3 eV": 0.41, "0 to 1.5 eV": 0.38}, "shares_at_the_fermi_level_percent": {"Ti 3d": 65, "V 3d": 23, "B 2p": 9, "the rest": 4}, "states_at_the_fermi_level_per_eV_per_atom_of_its_element": {"Ti 3d": 0.86, "V 3d": 1.21, "B 2p": 0.078}}, "ground_state": {"method": "r²SCAN", "program": "our DFT code", "energy_above_hull_meV_per_atom": 78, "magnetic_order": "none"}, "notes_on_the_results": {"notes": ["Within 1.5 eV of the Fermi level the density of states, per eV and atom and averaged over about 0.1 eV, is highest (0.87) at −0.35 eV. It stays above half of that from −0.62 to +0.13 eV. Within 1.5 eV of the Fermi level it is lowest (0.22) at +0.60 eV."]}, "run_times": {"this_property": ["Our DFT code, r²SCAN single point with density of states (11 atoms, 1,584 k-points, 9,680-point k-mesh for the density of states): 40 s on 16 vCPUs (AMD EPYC)."]}}